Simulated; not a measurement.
{"title": "The residual resistivity of amorphous Ru48W12N40", "composition, at.%": {"Ru": 47.9, "W": 12.1, "N": 40.0}, "series": ["The residual resistivity of amorphous Ru–W–N with Ru:W about 4:1", "The residual resistivity of amorphous Ru–W–N with about 40 at.% N"], "method": "The Kubo–Greenwood formula, summed by our own script on the levels and velocities of plane-wave PAW DFT in VASP 6.6.1, in r²SCAN, PBEsol and LDA, all on structures that PBEsol relaxed at 520 eV on 2×2×2 k-points. Each method has one self-consistent run on each cell, on 8 other inequivalent k-points, at 400 eV, with a Gaussian smearing of 0.1 eV and the PBE PAW datasets N, Ru and W. The runs have no spin, and no moments were tried. A periodic cell conducts perfectly by itself, so each one's conductivity, as a mean over directions, was summed with an added scattering rate η of 0.1 to 0.5 eV (a Lorentzian's half width), and fitted to 1/(ρ + aη) + cη. The result is the cells' mean ρ, and the extrapolation is our own. The atoms are at rest, so it leaves out phonons, as well as grain boundaries, surfaces, spin–orbit coupling and localisation beyond the cell.", "structures found by": "Three glasses of 140 atoms in a cube were quenched on the learned potential PET-MAD-XS, which has no spin, with every mass set to 40 u. Each random packing was held at 4200 K for 4 ps, cooled to 1260 K at a fixed volume, in 20 ps, and then further at zero pressure. The learned potential PET-MAD relaxed its atoms, and PBEsol then relaxed those and its volume. That is a far faster quench than any real one, and a deposited film may be less dense, differently ordered, partly crystalline or of several phases.", "our tests": "We haven't tested the size of the glass's cell, or the speed of its quench.", "lab check": "This method missed its lab check on glasses. r²SCAN (or PBEsol, for one with moments) was off by a factor of 1.5 on average, where our limit for passing is 1.35, against the measured resistivities of 14 amorphous alloys of transition metals with Si, Al or N. It was too low for 12 of them, and sevenfold too low for the richest in Si. It also put two of Ti with Si in the wrong order, among three pairs that differ only in composition. All were of two elements, only one had N, and none had Cu, Ru, Rh, Ir, B, C, O or two transition metals.", "results": {"r²SCAN": {"the residual resistivity, in µΩ·cm": 205, "the same from each cell alone, µΩ·cm": [191, 198, 227], "the same from η of 0.2 to 0.6 eV, µΩ·cm": 201, "states at the Fermi level, per eV and atom": 0.57}, "PBEsol": {"the residual resistivity, in µΩ·cm": 194, "the same from each cell alone, µΩ·cm": [182, 188, 213], "the same from η of 0.2 to 0.6 eV, µΩ·cm": 190, "states at the Fermi level, per eV and atom": 0.61}, "LDA": {"the residual resistivity, in µΩ·cm": 193, "the same from each cell alone, µΩ·cm": [181, 187, 211], "the same from η of 0.2 to 0.6 eV, µΩ·cm": 189, "states at the Fermi level, per eV and atom": 0.61}}, "the methods' range, as % of their mean": 6, "each element's rough share of the states at the Fermi level within the atoms' spheres, in r²SCAN, %": {"Ru": 82, "W": 11, "N": 7}, "the relaxed cells, in PBEsol": {"density, g/cm³": 10.7, "shortest and typical distance from an atom of the first element to the nearest of the second, Å": {"W–W": [2.78, 3.3], "W–N": [1.84, 1.97], "W–Ru": [2.47, 2.65], "N–N": [2.42, 2.63], "N–Ru": [1.86, 1.98], "Ru–Ru": [2.35, 2.58]}}, "the first cell": {"vectors, Å": [[11.862, 0.0, 0.0], [0.0, 11.862, 0.0], [0.0, 0.0, 11.862]], "atoms, Å": [["N", 11.53, 3.13, 3.8], ["N", 6.26, 6.15, 7.29], ["N", 9.44, 1.24, 5.94], ["N", 3.79, 0.28, 6.9], ["N", 3.01, 4.3, 10.1], ["N", 9.85, 1.87, 8.67], ["N", 4.72, 10.76, 9.74], ["N", 0.9, 1.62, 5.93], ["N", 10.33, 4.04, 6.06], ["N", 1.32, 11.81, 3.04], ["N", 10.21, 10.59, 10.16], ["N", 5.57, 1.28, 11.39], ["N", 7.81, 11.03, 11.24], ["N", 4.17, 3.95, 7.53], ["N", 0.39, 8.82, 8.92], ["N", 10.98, 9.06, 3.81], ["N", 4.31, 2.71, 4.86], ["N", 11.48, 0.93, 11.77], ["N", 5.56, 9.4, 6.0], ["N", 6.61, 0.86, 6.44], ["N", 3.49, 8.95, 3.47], ["N", 8.72, 2.52, 3.06], ["N", 10.95, 7.63, 7.13], ["N", 3.52, 7.07, 5.88], ["N", 2.03, 6.43, 8.21], ["N", 8.15, 6.48, 9.11], ["N", 4.84, 8.01, 8.57], ["N", 7.25, 7.43, 4.34], ["N", 4.92, 11.05, 4.03], ["N", 11.41, 5.0, 9.29], ["N", 2.75, 11.64, 0.48], ["N", 4.29, 6.63, 2.39], ["N", 0.42, 9.62, 11.74], ["N", 7.28, 10.43, 8.68], ["N", 4.62, 9.68, 0.46], ["N", 4.25, 3.84, 1.03], ["N", 8.09, 3.71, 8.03], ["N", 11.48, 11.59, 7.3], ["N", 6.01, 4.57, 9.52], ["N", 6.57, 4.52, 5.15], ["N", 9.84, 10.94, 1.63], ["N", 2.29, 4.85, 2.8], ["N", 10.29, 3.18, 1.08], ["N", 1.96, 2.56, 0.71], ["N", 1.33, 4.34, 6.07], ["N", 2.98, 8.07, 10.63], ["N", 1.41, 11.82, 9.54], ["N", 10.99, 5.67, 4.11], ["N", 4.13, 1.59, 9.32], ["N", 6.66, 8.17, 10.49], ["N", 2.93, 9.89, 8.02], ["N", 7.18, 1.26, 9.09], ["N", 8.63, 1.52, 11.55], ["N", 9.21, 7.41, 2.03], ["N", 0.88, 9.58, 6.0], ["N", 1.01, 2.89, 8.49], ["Ru", 6.57, 10.87, 2.99], ["Ru", 8.37, 9.38, 10.13], ["Ru", 11.15, 3.01, 9.59], ["Ru", 10.39, 11.41, 5.64], ["Ru", 4.73, 4.96, 10.97], ["Ru", 6.15, 4.17, 7.55], ["Ru", 2.45, 10.78, 6.22], ["Ru", 8.85, 6.94, 10.92], ["Ru", 5.28, 11.37, 5.93], ["Ru", 5.24, 5.91, 5.55], ["Ru", 0.14, 2.83, 0.3], ["Ru", 2.55, 6.24, 9.99], ["Ru", 9.92, 4.5, 11.54], ["Ru", 7.34, 4.68, 11.02], ["Ru", 0.91, 4.66, 4.12], ["Ru", 9.31, 9.03, 0.82], ["Ru", 4.43, 11.34, 1.37], ["Ru", 9.24, 9.99, 3.41], ["Ru", 11.81, 9.25, 1.82], ["Ru", 0.0, 7.31, 3.7], ["Ru", 10.21, 11.86, 8.69], ["Ru", 6.08, 6.32, 2.99], ["Ru", 2.09, 8.25, 2.36], ["Ru", 7.9, 0.12, 5.09], ["Ru", 9.48, 5.03, 8.9], ["Ru", 8.47, 2.62, 9.96], ["Ru", 7.34, 9.47, 5.13], ["Ru", 6.35, 6.98, 0.3], ["Ru", 8.98, 0.53, 2.67], ["Ru", 8.66, 10.32, 7.32], ["Ru", 7.11, 0.58, 0.73], ["Ru", 0.45, 1.35, 4.15], ["Ru", 1.74, 6.28, 6.35], ["Ru", 2.41, 1.18, 1.9], ["Ru", 2.75, 1.55, 5.79], ["Ru", 7.73, 4.29, 3.6], ["Ru", 6.46, 2.54, 5.38], ["Ru", 2.17, 8.5, 4.95], ["Ru", 1.18, 5.93, 1.62], ["Ru", 1.0, 1.03, 7.77], ["Ru", 1.98, 9.62, 9.78], ["Ru", 6.65, 9.69, 0.38], ["Ru", 3.77, 3.59, 2.96], ["Ru", 6.12, 4.34, 1.42], ["Ru", 3.18, 6.13, 3.98], ["Ru", 2.46, 4.28, 0.13], ["Ru", 10.78, 6.91, 0.84], ["Ru", 10.8, 4.57, 2.31], ["Ru", 5.8, 2.64, 9.89], ["Ru", 0.13, 6.76, 8.56], ["Ru", 3.02, 10.81, 3.59], ["Ru", 6.52, 8.95, 7.68], ["Ru", 0.46, 10.44, 4.23], ["Ru", 0.34, 5.48, 11.06], ["Ru", 10.38, 6.1, 6.02], ["Ru", 8.37, 4.41, 6.19], ["Ru", 4.85, 8.63, 2.07], ["Ru", 8.36, 5.71, 1.38], ["Ru", 1.27, 7.78, 11.76], ["Ru", 9.75, 8.68, 5.47], ["Ru", 11.58, 0.08, 1.86], ["Ru", 3.56, 6.85, 0.6], ["Ru", 9.26, 7.77, 8.09], ["Ru", 11.22, 9.62, 7.29], ["Ru", 11.76, 4.24, 7.42], ["Ru", 6.82, 1.77, 2.97], ["Ru", 4.95, 2.0, 1.26], ["W", 4.77, 8.95, 10.46], ["W", 9.76, 11.76, 11.72], ["W", 3.03, 2.96, 8.65], ["W", 1.14, 11.44, 11.48], ["W", 8.32, 2.85, 1.12], ["W", 6.12, 6.64, 9.27], ["W", 10.95, 8.71, 10.4], ["W", 7.75, 6.93, 6.2], ["W", 4.01, 8.69, 6.89], ["W", 7.43, 8.4, 2.55], ["W", 4.55, 1.13, 3.71], ["W", 8.13, 1.77, 7.41], ["W", 9.86, 2.68, 4.67], ["W", 6.32, 11.76, 10.19], ["W", 3.28, 4.1, 5.84], ["W", 9.08, 6.46, 3.8], ["W", 3.22, 11.78, 8.8]]}, "run_times": ["melting and quenching, on the learned potential PET-MAD-XS, 3 runs (140 atoms): 1,823 to 1,848 s each on 4 vCPUs (AMD EPYC).", "relaxations with the learned potential PET-MAD, and not DFT, 3 runs (140 atoms): 45 to 50 s each on 4 vCPUs (AMD EPYC).", "PBEsol relaxation, in VASP, 8 runs (140 atoms): 461 to 3,800 s each on 32 vCPUs (AMD EPYC, Intel Xeon).", "r²SCAN single point with optical matrix elements, in VASP, 3 runs (140 atoms): 1,189 to 1,390 s each on 32 vCPUs (AMD EPYC).", "PBEsol single point with optical matrix elements, in VASP, 3 runs (140 atoms): 758 to 941 s each on 32 vCPUs (AMD EPYC).", "LDA single point with optical matrix elements, in VASP, 3 runs (140 atoms): 753 to 997 s each on 32 vCPUs (AMD EPYC)."]}